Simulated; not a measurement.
{"formula": "Cr(HSeO3)(SeO3)·2H2O", "space_group": "Pc", "property": "electric field gradients and quadrupole couplings", "method": {"name": "r²SCAN+U+rVV10 (U = 1 eV on Cr)", "program": "dft", "known_error": "In our tests on 74 crystals, none a known magnet or with a U, 83 quadrupole couplings lay typically 10% from the measured ones, but small ones can be far off, and in four salts with nearly degenerate d orbitals Fe's Mössbauer splittings were mostly 1.6 to 3 times too large."}, "notes": ["The gradients are for atoms at rest. Vzz is the tensor's principal value of largest size. A coupling is the size of eQVzz/h, for the isotope's tabulated quadrupole moment Q (Stone, IAEA, INDC(NDS)-0833, 2021). A site's number counts its element's sites in the structure's order.", "The gradients are those of the magnetic state, whose order, uneven filling of the orbitals or slight distortion can give a site a gradient or an asymmetry that the structure's symmetry forbids. Where it makes a site's atoms differ, the largest is given. An NQR line leaves out the hyperfine field of that order, which would split it.", "Our tests had no ²H. Where water or a CH₃, NH₃ or NH₄ group turns, a measured coupling is an average, and can be far smaller.", "The remaining notes are on the crystal's structure and ground state.", "In our tests on oxides, the gap in r²SCAN with a U missed measured ones by 0.5 eV on average, and was about as often too wide as too narrow.", "r²SCAN+U+rVV10 can choose the wrong magnetic order, or give one to a crystal that really has none."], "caution": "Some of these results are doubtful; see the notes after them.", "values": {"sites": {"Cr": {"Vzz_1e21_V_per_m2": 1.79, "asymmetry": 0.27, "isotope": "53Cr", "quadrupole_coupling_size_MHz": 6.48, "highest_NQR_line_MHz": 3.28}, "H1": {"Vzz_1e21_V_per_m2": 3.21, "asymmetry": 0.12, "isotope": "2H", "quadrupole_coupling_size_MHz": 0.222, "highest_NQR_line_MHz": 0.173}, "H2": {"Vzz_1e21_V_per_m2": 3.44, "asymmetry": 0.11, "isotope": "2H", "quadrupole_coupling_size_MHz": 0.238, "highest_NQR_line_MHz": 0.185}, "H3": {"Vzz_1e21_V_per_m2": 1.58, "asymmetry": 0.22, "isotope": "2H", "quadrupole_coupling_size_MHz": 0.11, "highest_NQR_line_MHz": 0.088}, "H4": {"Vzz_1e21_V_per_m2": 3.09, "asymmetry": 0.11, "isotope": "2H", "quadrupole_coupling_size_MHz": 0.214, "highest_NQR_line_MHz": 0.166}, "H5": {"Vzz_1e21_V_per_m2": 2.92, "asymmetry": 0.13, "isotope": "2H", "quadrupole_coupling_size_MHz": 0.202, "highest_NQR_line_MHz": 0.158}, "Se1": {"Vzz_1e21_V_per_m2": -35.2, "asymmetry": 0.02}, "Se2": {"Vzz_1e21_V_per_m2": -37.3, "asymmetry": 0.38}, "O1": {"Vzz_1e21_V_per_m2": 13.8, "asymmetry": 0.36, "Vzz_axis": "towards a neighbouring Se", "isotope": "17O", "quadrupole_coupling_size_MHz": 8.53, "highest_NQR_line_MHz": 2.5}, "O2": {"Vzz_1e21_V_per_m2": -13.1, "asymmetry": 0.65, "Vzz_axis": "at 81° to the line to its nearest atom, an H", "isotope": "17O", "quadrupole_coupling_size_MHz": 8.11, "highest_NQR_line_MHz": 2.27}, "O3": {"Vzz_1e21_V_per_m2": 13.9, "asymmetry": 0.34, "Vzz_axis": "towards a neighbouring Se", "isotope": "17O", "quadrupole_coupling_size_MHz": 8.59, "highest_NQR_line_MHz": 2.52}, "O4": {"Vzz_1e21_V_per_m2": 11.9, "asymmetry": 0.88, "Vzz_axis": "at 53° to the line to its nearest atom, an H", "isotope": "17O", "quadrupole_coupling_size_MHz": 7.35, "highest_NQR_line_MHz": 1.98}, "O5": {"Vzz_1e21_V_per_m2": 13.0, "asymmetry": 0.17, "Vzz_axis": "towards a neighbouring Se", "isotope": "17O", "quadrupole_coupling_size_MHz": 8.07, "highest_NQR_line_MHz": 2.41}, "O6": {"Vzz_1e21_V_per_m2": 14.2, "asymmetry": 0.39, "Vzz_axis": "towards a neighbouring Se", "isotope": "17O", "quadrupole_coupling_size_MHz": 8.77, "highest_NQR_line_MHz": 2.56}, "O7": {"Vzz_1e21_V_per_m2": -12.7, "asymmetry": 0.63, "Vzz_axis": "at 80° to the line to its nearest atom, an H", "isotope": "17O", "quadrupole_coupling_size_MHz": 7.83, "highest_NQR_line_MHz": 2.2}, "O8": {"Vzz_1e21_V_per_m2": 14.2, "asymmetry": 0.23, "Vzz_axis": "towards a neighbouring Se", "isotope": "17O", "quadrupole_coupling_size_MHz": 8.79, "highest_NQR_line_MHz": 2.61}}}, "structure": {"cell": {"a": 7.322, "b": 6.557, "c": 8.83, "beta": 126.93}, "sites": [["Cr", "2a", 0, 0.2473, 0], ["H", "2a", 0.3056, 0.4779, 0.7089], ["H", "2a", 0.299, 0.4833, 0.0288], ["H", "2a", 0.498, 0.2805, 0.9903], ["H", "2a", 0.6891, 0.0219, 0.9634], ["H", "2a", 0.6883, 0.0178, 0.2843], ["Se", "2a", 0.2696, 0.0554, 0.4188], ["Se", "2a", 0.7415, 0.438, 0.587], ["O", "2a", 0.0869, 0.1477, 0.8437], ["O", "2a", 0.2035, 0.4921, 0.0721], ["O", "2a", 0.2532, 0.1, 0.2204], ["O", "2a", 0.4717, 0.4342, 0.9494], ["O", "2a", 0.5295, 0.0643, 0.0472], ["O", "2a", 0.7448, 0.3997, 0.7776], ["O", "2a", 0.7884, 0.0101, 0.9227], ["O", "2a", 0.9166, 0.3591, 0.1579]], "relaxed_in": "r²SCAN+U+rVV10 (U = 1 eV on Cr)", "starting_structure": "a guess, made by putting other elements into another crystal's structure, and relaxing or resizing it with learned potentials"}, "ground_state": {"method": "r²SCAN+U+rVV10", "program": "dft", "energy_above_hull_meV_per_atom": 0, "magnetic_order": "ferromagnetic", "kind_of_order_is_decided_in_this_method": false}, "notes_on_the_results": {"notes": ["By Löwdin's projections, O3's p orbital along the axis of Vzz holds 1.40 electrons, and the two across it 1.79 each on average; O6's p orbital along the axis of Vzz holds 1.40 electrons, and the two across it 1.79 each on average; O8's p orbital along the axis of Vzz holds 1.40 electrons, and the two across it 1.78 each on average. These counts move charge from anions to cations, so they compare only between sites with like neighbours, and to about 0.03 electron. In our tests such counts followed large changes of a gradient, but not always those of about 10%.", "Where the asymmetry is near 1, Vzz's sign and axis say little.", "The remaining notes are on the crystal's structure and ground state.", "The magnetic order is undecided, since the lowest states are too close to rank with confidence.", "The gap depends on the order: in r²SCAN+U+rVV10 and on the same k-points, another state, with opposed spins and no net moment, has a gap that is 0.06 eV wider."]}, "run_times": {"this_property": ["r²SCAN+U+rVV10 single point with electric field gradients (32 atoms, 192 k-points, spin-polarised): 2.1 min on 16 vCPUs (Intel Xeon).", "r²SCAN+U+rVV10 single point (32 atoms, 192 k-points, spin-polarised): 2.9 min on 16 vCPUs (Intel Xeon).", "Together these used 81 vCPU-minutes."]}}